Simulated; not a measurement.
{"formula": "LaGdOs2P2O2", "space_group": "P4mm", "property": "electric field gradients and quadrupole couplings", "method": {"name": "r²SCAN", "program": "dft", "known_error": "These runs use the DFT code's usual PAW data, as the ground state did."}, "notes": ["The gradients are for atoms at rest. Vzz is the tensor's principal value of largest size. A coupling is the size of eQVzz/h, for the isotope's tabulated quadrupole moment Q (Stone, IAEA, INDC(NDS)-0833, 2021). A site's number counts its element's sites in the structure's order.", "Spin–orbit coupling is left out, which can move the gradients at and beside Gd and Os. In our tests it moved some heavy elements' by next to nothing, and Bi's in Bi₂Se₃ by over half.", "The gradient at Gd is less sure than the known error says: in our tests on three metals, Gd's was 0.4 to 1.6 times the measured one.", "We haven't compared a gradient at Os with measurement, so the known error doesn't cover it.", "The gradients are those of the magnetic state, whose order, uneven filling of the orbitals or slight distortion can give a site a gradient or an asymmetry that the structure's symmetry forbids. Where it makes a site's atoms differ, the largest is given. An NQR line leaves out the hyperfine field of that order, which would split it.", "The remaining notes are on the crystal's structure and ground state.", "r²SCAN can choose the wrong magnetic order in a metal."], "caution": "The crystal's structure or ground state is in some doubt; see the notes after the results.", "structure": {"cell": {"a": 4.024, "c": 8.277}, "sites": [["La", "1a", 0, 0, 0], ["Gd", "1b", 0.5, 0.5, 0.2822], ["Os", "2c", 0.5, 0, 0.6351], ["P", "1a", 0, 0, 0.4931], ["P", "1b", 0.5, 0.5, 0.7802], ["O", "2c", 0.5, 0, 0.1514]], "relaxed_in": "r²SCAN", "starting_structure": "a calculated one from the Open Quantum Materials Database"}, "values": {"sites": {"La": {"Vzz_1e21_V_per_m2": 0.0}, "Gd": {"Vzz_1e21_V_per_m2": 11.4, "asymmetry": 0.0, "isotope": "155Gd", "quadrupole_coupling_size_MHz": 349, "highest_NQR_line_MHz": 175}, "Os": {"Vzz_1e21_V_per_m2": 23.1, "asymmetry": 0.04, "Vzz_axis": "along c", "isotope": "189Os", "quadrupole_coupling_size_MHz": 480, "highest_NQR_line_MHz": 240}, "P1": {"Vzz_1e21_V_per_m2": -3.49, "asymmetry": 0.0}, "P2": {"Vzz_1e21_V_per_m2": -3.48, "asymmetry": 0.0}, "O": {"Vzz_1e21_V_per_m2": -0.97, "asymmetry": 0.01, "isotope": "17O", "quadrupole_coupling_size_MHz": 0.6, "highest_NQR_line_MHz": 0.18}}}, "ground_state": {"method": "r²SCAN", "program": "dft", "energy_above_hull_meV_per_atom": 3, "magnetic_order": "antiferromagnetic", "kind_of_order_is_decided_in_this_method": false}, "notes_on_the_results": {"notes": ["By Löwdin's projections in the DFT code, Os's d orbitals hold 7.27 electrons, and dxy + dx²−y² − (dxz + dyz)/2 − dz² is −0.29, with z along the axis of Vzz. These counts move charge from anions to cations, so they compare only between sites with like neighbours, and to about 0.03 electron. A positive imbalance makes Vzz more positive, but uneven p orbitals, which aren't counted, often outweigh it.", "At La, Vzz is under 0.005 in size, and is counted as zero.", "At Gd, P1, P2 and O, a coarser mesh of k-points may change the gradient by up to a quarter, or by 0.04 × 10²¹ V/m² where it is small.", "The remaining notes are on the crystal's structure and ground state.", "The magnetic order is undecided, since the lowest states are too close to rank with confidence.", "The ground state's bands, in r²SCAN, touch or overlap only slightly, and that functional can close a real gap."]}, "run_times": {"this_property": ["r²SCAN single point with electric field gradients (16 atoms, 720 k-points, spin-polarised): 6.4 min on 4 vCPUs (Intel Xeon).", "r²SCAN single point with electric field gradients on a coarser k-mesh as a check (16 atoms, 360 k-points, spin-polarised): 1.9 min on 4 vCPUs (Intel Xeon).", "r²SCAN single point (16 atoms, 360 k-points, spin-polarised): 38 s on 16 vCPUs (AMD EPYC).", "Together these used 43 vCPU-minutes."]}}